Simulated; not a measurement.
{"formula": "CuNi3O4", "space_group": "Cmmm", "property": "band gap", "method": {"name": "HSE06, without phonons or spin–orbit coupling", "program": "dft", "known_error": "In our tests on 44 magnetic insulators of 3d metals, HSE06 missed the measured gap, mostly an edge of absorption, by 0.7 eV on average, and was usually too wide."}, "notes": ["Whether the gap is direct is judged in the zone of the magnetic cell, which is twice as large as the crystal's primitive cell and folds its bands.", "HSE06 can hold up moments and open a false gap in a compound that is really a metal, as many with one d electron or a mixed valence are.", "The remaining notes are on the crystal's structure and ground state.", "r²SCAN binds monovalent Cu in oxides too weakly against divalent Cu and the metal, by about 0.1 eV for each Cu atom in our test against measurement. So it makes Cu₂O unstable against CuO and Cu, though the real one is stable.", "r²SCAN+U can choose the wrong magnetic order, or give one to a crystal that really has none."], "caution": "The crystal's structure or ground state is in some doubt; see the notes after the results.", "structure": {"cell": {"a": 5.825, "b": 8.785, "c": 2.901}, "sites": [["Cu", "2a", 0, 0, 0], ["Ni", "2b", 0.5, 0, 0], ["Ni", "4f", 0.25, 0.25, 0.5], ["O", "4h", 0.236, 0, 0.5], ["O", "4i", 0, 0.2718, 0]], "relaxed_in": "r²SCAN+U (U = 2.4 eV on Ni)", "starting_structure": "a calculated one from the Materials Project"}, "values": {"band_gap_eV": 2.47, "gap_type": "indirect", "least_direct_gap_eV": 3.05, "sizes_of_the_largest_moments_within_atomic_spheres_μB": {"Ni": 1.68, "Cu": 0.72}}, "ground_state": {"method": "r²SCAN+U", "program": "dft", "energy_above_hull_meV_per_atom": 48, "band_gap_eV": 0.5, "magnetic_order": "antiferromagnetic", "kind_of_order_is_decided_in_this_method": false}, "notes_on_the_results": {"notes": ["The remaining notes are on the crystal's structure and ground state.", "The magnetic order is undecided, since the lowest states are too close to rank with confidence.", "The gap depends on the order: in r²SCAN+U and on the same k-points, another state, with a net moment of 1.0 μB per formula unit, has a gap that is 0.07 eV narrower."]}, "run_times": {"this_property": ["HSE06 single point with band energies (16 atoms, 48 k-points, bands at 5 k-points, spin-polarised): 32 s on 16 vCPUs (AMD EPYC)."]}}